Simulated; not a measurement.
{"material": "amorphous Tm₂O₃ on monolayer WSe₂", "family": "amorphous insulators on monolayer channels", "design": {"channel": "WSe2", "host": "Tm", "guest": null, "share": 0.4, "nitrogen": 0}, "what": "one periodic stack of amorphous Tm₂O₃ and monolayer WSe₂, with two interfaces", "formula": "Tm46W12H8O73Se24", "method": "A stack is periodic, with one perfect trigonal prismatic sheet of 12 formula units between the two faces of a film of the insulator. The film was melted and quenched alone by the learned potential PET-MAD, with every mass set to 25 u, and four hydrogens on each face, which extra anions balance (two H₂O in an oxide). Restraints kept it within 21 Å, the anions apart, and each hydrogen on an anion near its face. That potential, with D3's dispersion, laid the sheet on the film and set the stack's height. Then r²SCAN+rVV10 relaxed its atoms for up to about eight steps at Γ, and r²SCAN at one other k-point lined up the sheet and the film's middle by the potentials at their atoms. The insulator's edges are medians over 6 cells of the glass alone, which PET-MAD quenched and r²SCAN relaxed. They are from PBE0 with 1/ε∞ of exact exchange, in one snapshot of PET-MAD's zero-point and 300 K vibrations. The sheet is cut from the 2H crystal, as r²SCAN+rVV10 relaxes that. Its edges are the free sheet's in HSE06, each moved as spin–orbit coupling moves r²SCAN's. The code is our DFT code, but for the crystal, the spin–orbit shifts and the glass's ε∞, which are VASP's.", "check_against_measurements": {"summary": "This method failed its check, against 20 barriers for holes by photoemission on MoS₂ and WS₂ of one or more layers. A change of insulator was 1.31 eV off (root mean square), where 0.5 was allowed and predicting no change gives 1.28. The values were 1.0 eV off, and the worst, one each of TiO₂ and ZnO, 2.5 eV. Three changes of channel on silica were 0.95 eV off, against 0.57. Six conduction edges by internal photoemission were from 0.4 eV too low to 1.4 eV too high. These figures are from before hydrogen was tethered to the anions in the melt. The channel's gap, which the barrier for electrons subtracts, is unchecked, as are the density, the permittivity and the bonds.", "properties": {}}, "known_limit": "Where our DFT code holds a lanthanide's 4f shell in the core, it uses pslibrary's PAW files with an added f projector. That projector was set by agreement with VASP, so a repeat in VASP isn't wholly independent.", "caveats": ["The barriers rest on the dipoles of the film's faces, which the potential and the assumed amount of hydrogen set, and the standard errors leave that out. The potential feels no long-range field, and nothing keeps a film unpolarised. So a stack's barriers are for the film's middle, between faces whose own can differ by 2 eV. An insulator that is grown on a sheet may meet it quite differently, and its screening of the sheet's gap isn't included.", "A stack has a gap if r²SCAN gives it over 0.3 eV at its one k-point. The others are averaged in, and the mean is unsound if they are the majority.", "The learned potential treated Tm as Lu. DFT has Tm with its 4f shell in the core, so the edges leave out any 4f levels.", "By our own rule, a cell is partly crystallised if its cations' strongest Bragg peak is over half a perfect crystal's. Glassy ones have 0.15 to 0.4 of it, and some lie between.", "The hybrid's gaps of these glasses can miss those of real films by about 2 eV either way. Silica's is 9.9 eV against a measured 8.9 (Afanas'ev and Stesmans, 2000).", "The quick quench leaves defects in some films, such as molecules of water, or silicon with under four anions."], "this_stack": {"electron_barrier_ev": 2.086, "hole_barrier_ev": 1.808, "r2scan_gap_at_one_k_point_ev": 2.153}, "mean_of_all_stacks": {"electron_barrier_ev": 2.587, "hole_barrier_ev": 1.307, "percent_with_a_gap": 100.0}, "partly_crystallised": false, "strongest_bragg_peak_of_the_cations": 0.4, "closest_pair_across_without_hydrogen": {"atoms": "Se–O", "angstrom": 2.95}, "hydrogens_on_no_anion": 0, "oxygens_with_two_or_more_hydrogens": 0, "quench_ps": 15.3, "structure_from_learned_potential": {"lattice_angstrom": [[11.424, 0.0, 0.0], [-5.712, 9.894, 0.0], [0.0, 0.0, 23.7]], "sites_fractional": [["W", 0.1772, 0.6902, 0.0672], ["Se", 0.8415, 0.3587, 0.9989], ["Se", 0.8407, 0.3566, 0.1388], ["W", 0.3445, 0.0244, 0.067], ["Se", 0.0082, 0.6886, 0.9977], ["Se", 0.0108, 0.6902, 0.1374], ["W", 0.1773, 0.1921, 0.0681], ["Se", 0.8427, 0.8572, 0.9977], ["Se", 0.8447, 0.8574, 0.1376], ["W", 0.3433, 0.5248, 0.068], ["Se", 0.0086, 0.1923, 0.0006], ["Se", 0.0088, 0.1928, 0.1375], ["W", 0.5107, 0.8572, 0.0675], ["Se", 0.1762, 0.5235, 0.997], ["Se", 0.1776, 0.5256, 0.1385], ["W", 0.5094, 0.3575, 0.0683], ["Se", 0.1765, 0.0245, 0.9973], ["Se", 0.1776, 0.0237, 0.1362], ["W", 0.6762, 0.6902, 0.0682], ["Se", 0.3431, 0.3579, 0.998], ["Se", 0.3427, 0.3579, 0.1384], ["W", 0.8417, 0.0232, 0.0684], ["Se", 0.5103, 0.6905, 0.9976], ["Se", 0.5102, 0.6912, 0.1383], ["W", 0.6752, 0.1905, 0.0683], ["Se", 0.3437, 0.857, 0.997], ["Se", 0.3444, 0.8576, 0.1369], ["W", 0.8408, 0.5236, 0.0689], ["Se", 0.5105, 0.1918, 0.9975], ["Se", 0.5081, 0.1899, 0.1383], ["W", 0.0097, 0.8566, 0.0672], ["Se", 0.6757, 0.5239, 0.9974], ["Se", 0.6746, 0.5238, 0.1392], ["W", 0.0093, 0.3608, 0.0686], ["Se", 0.6773, 0.0247, 0.9976], ["Se", 0.6755, 0.0233, 0.1383], ["Tm", 0.1416, 0.5007, 0.5209], ["O", 0.9744, 0.2609, 0.6638], ["O", 0.9457, 0.9501, 0.3422], ["Tm", 0.4072, 0.1513, 0.4792], ["Tm", 0.8258, 0.3585, 0.4532], ["Tm", 0.8947, 0.4022, 0.8176], ["Tm", 0.1367, 0.0076, 0.3846], ["O", 0.0021, 0.4427, 0.262], ["Tm", 0.4946, 0.4442, 0.8115], ["Tm", 0.8938, 0.129, 0.8284], ["O", 0.7485, 0.1897, 0.8134], ["Tm", 0.372, 0.9153, 0.7161], ["O", 0.1263, 0.6527, 0.4591], ["O", 0.9895, 0.8683, 0.4507], ["Tm", 0.5041, 0.6555, 0.5387], ["O", 0.683, 0.2408, 0.3906], ["Tm", 0.8831, 0.8785, 0.7503], ["O", 0.645, 0.3697, 0.2908], ["Tm", 0.473, 0.0612, 0.5919], ["O", 0.7583, 0.504, 0.8191], ["O", 0.7475, 0.7721, 0.2625], ["O", 0.4227, 0.872, 0.6313], ["Tm", 0.7306, 0.5035, 0.7201], ["O", 0.7993, 0.4894, 0.6294], ["Tm", 0.2338, 0.568, 0.7985], ["O", 0.2629, 0.009, 0.7552], ["O", 0.9196, 0.7066, 0.7165], ["Tm", 0.0142, 0.1362, 0.6175], ["O", 0.845, 0.9427, 0.6621], ["Tm", 0.1273, 0.3053, 0.7247], ["O", 0.4856, 0.2431, 0.5579], ["O", 0.0691, 0.5385, 0.5992], ["Tm", 0.3045, 0.3446, 0.3716], ["O", 0.8373, 0.2785, 0.5331], ["O", 0.2072, 0.1944, 0.6452], ["O", 0.5298, 0.041, 0.5018], ["Tm", 0.8113, 0.3423, 0.3103], ["O", 0.6489, 0.8672, 0.565], ["O", 0.2958, 0.9802, 0.4217], ["Tm", 0.1331, 0.4994, 0.3828], ["O", 0.8207, 0.1622, 0.317], ["O", 0.1225, 0.3061, 0.5514], ["O", 0.5068, 0.7354, 0.6934], ["O", 0.9412, 0.0181, 0.5418], ["O", 0.7556, 0.9127, 0.802], ["O", 0.0846, 0.8006, 0.3489], ["O", 0.619, 0.6, 0.7469], ["Tm", 0.6495, 0.0324, 0.3715], ["Tm", 0.0996, 0.7697, 0.7717], ["Tm", 0.0009, 0.1585, 0.3174], ["O", 0.2236, 0.1583, 0.5006], ["O", 0.0192, 0.3642, 0.4509], ["Tm", 0.4669, 0.6851, 0.3808], ["Tm", 0.9602, 0.6742, 0.4187], ["Tm", 0.3739, 0.214, 0.7024], ["Tm", 0.0247, 0.1854, 0.4772], ["O", 0.3552, 0.5202, 0.6039], ["O", 0.3329, 0.3513, 0.7504], ["O", 0.889, 0.6402, 0.2674], ["Tm", 0.544, 0.7889, 0.7818], ["Tm", 0.8105, 0.827, 0.5895], ["O", 0.3428, 0.7823, 0.7857], ["O", 0.9332, 0.4926, 0.3719], ["O", 0.0453, 0.0703, 0.2452], ["Tm", 0.1665, 0.0783, 0.818], ["Tm", 0.6322, 0.9262, 0.6552], ["O", 0.2513, 0.671, 0.3277], ["O", 0.2485, 0.5225, 0.7109], ["O", 0.5023, 0.521, 0.3487], ["O", 0.1883, 0.8653, 0.2546], ["O", 0.4888, 0.4643, 0.5148], ["O", 0.7684, 0.5031, 0.4799], ["O", 0.1534, 0.3663, 0.3233], ["O", 0.2829, 0.9559, 0.5408], ["O", 0.8219, 0.3717, 0.7221], ["O", 0.0161, 0.872, 0.8131], ["O", 0.4659, 0.3039, 0.416], ["Tm", 0.9984, 0.6686, 0.6377], ["Tm", 0.7127, 0.0576, 0.5245], ["Tm", 0.0996, 0.9504, 0.5257], ["O", 0.8009, 0.0464, 0.4438], ["O", 0.0667, 0.6014, 0.8171], ["O", 0.4936, 0.3871, 0.6454], ["Tm", 0.4514, 0.5311, 0.6865], ["Tm", 0.6437, 0.1909, 0.7434], ["O", 0.3556, 0.2527, 0.8586], ["Tm", 0.4946, 0.2156, 0.3392], ["Tm", 0.9652, 0.8567, 0.2688], ["O", 0.2879, 0.1626, 0.33], ["O", 0.4265, 0.5917, 0.8244], ["Tm", 0.6033, 0.5139, 0.4363], ["Tm", 0.6379, 0.4529, 0.5731], ["O", 0.0285, 0.0983, 0.7623], ["Tm", 0.7945, 0.8548, 0.4096], ["O", 0.1037, 0.1754, 0.3996], ["O", 0.3016, 0.5083, 0.4257], ["O", 0.583, 0.9809, 0.7343], ["O", 0.0542, 0.3519, 0.7952], ["Tm", 0.3146, 0.877, 0.3462], ["Tm", 0.688, 0.5759, 0.2988], ["Tm", 0.861, 0.3344, 0.6239], ["O", 0.4749, 0.1145, 0.6769], ["O", 0.7748, 0.6544, 0.3811], ["O", 0.6479, 0.637, 0.5963], ["Tm", 0.3283, 0.8363, 0.4829], ["O", 0.9808, 0.8009, 0.5844], ["O", 0.0425, 0.1084, 0.8795], ["O", 0.1777, 0.7462, 0.6873], ["O", 0.654, 0.8508, 0.3496], ["O", 0.9235, 0.2957, 0.8917], ["O", 0.3301, 0.6858, 0.5361], ["O", 0.6874, 0.119, 0.6143], ["O", 0.5554, 0.318, 0.7567], ["Tm", 0.0736, 0.6524, 0.2793], ["Tm", 0.2814, 0.6543, 0.6373], ["Tm", 0.3234, 0.3236, 0.5712], ["O", 0.6013, 0.7039, 0.4522], ["O", 0.4422, 0.8506, 0.4079], ["O", 0.4967, 0.0378, 0.3186], ["H", 0.2413, 0.9002, 0.2208], ["H", 0.1245, 0.1216, 0.2227], ["H", 0.7122, 0.8178, 0.2867], ["H", 0.0696, 0.4161, 0.2708], ["H", 0.8154, 0.5941, 0.8337], ["H", 0.0732, 0.1554, 0.9148], ["H", 0.3708, 0.2465, 0.8982], ["H", 0.0122, 0.3438, 0.9079]]}, "structure_after_r2scan": {"lattice_angstrom": [[11.424, 0.0, 0.0], [-5.712, 9.894, 0.0], [0.0, 0.0, 23.7]], "sites_fractional": [["W", 0.2035, 0.7523, 0.0647], ["Se", 0.8703, 0.4188, 0.9948], ["Se", 0.8676, 0.4181, 0.1359], ["W", 0.3709, 0.0845, 0.0643], ["Se", 0.0358, 0.7515, 0.9944], ["Se", 0.0338, 0.7497, 0.1346], ["W", 0.2051, 0.2518, 0.0667], ["Se", 0.8694, 0.9181, 0.9944], ["Se", 0.8694, 0.9174, 0.136], ["W", 0.3709, 0.585, 0.0661], ["Se", 0.0383, 0.2522, 0.9978], ["Se", 0.0366, 0.2512, 0.1369], ["W", 0.5381, 0.9182, 0.0649], ["Se", 0.2032, 0.584, 0.9954], ["Se", 0.2031, 0.5863, 0.1362], ["W", 0.5365, 0.4181, 0.0651], ["Se", 0.2031, 0.0849, 0.995], ["Se", 0.2055, 0.0836, 0.1354], ["W", 0.7035, 0.7515, 0.0654], ["Se", 0.3693, 0.4183, 0.9952], ["Se", 0.3717, 0.4186, 0.1368], ["W", 0.8696, 0.0839, 0.0659], ["Se", 0.5365, 0.7504, 0.9947], ["Se", 0.5382, 0.7525, 0.1362], ["W", 0.7038, 0.2511, 0.0647], ["Se", 0.3708, 0.9174, 0.994], ["Se", 0.372, 0.9189, 0.1345], ["W", 0.8678, 0.5836, 0.0648], ["Se", 0.5377, 0.2521, 0.9942], ["Se", 0.5365, 0.2507, 0.1352], ["W", 0.0359, 0.9187, 0.0651], ["Se", 0.7024, 0.5848, 0.9942], ["Se", 0.7024, 0.584, 0.136], ["W", 0.0355, 0.4185, 0.0663], ["Se", 0.705, 0.0849, 0.9942], ["Se", 0.7033, 0.0849, 0.1361], ["Tm", 0.1286, 0.4861, 0.5206], ["O", 0.9649, 0.2439, 0.6648], ["O", 0.9487, 0.9447, 0.3473], ["Tm", 0.4105, 0.142, 0.4787], ["Tm", 0.809, 0.3293, 0.453], ["Tm", 0.8737, 0.3854, 0.8193], ["Tm", 0.1443, 0.0143, 0.3938], ["O", 0.9895, 0.4113, 0.2584], ["Tm", 0.484, 0.4187, 0.816], ["Tm", 0.8798, 0.112, 0.8316], ["O", 0.7336, 0.17, 0.8161], ["Tm", 0.3586, 0.8912, 0.72], ["O", 0.1282, 0.6451, 0.4528], ["O", 0.9844, 0.8471, 0.4529], ["Tm", 0.4961, 0.6364, 0.5401], ["O", 0.6622, 0.216, 0.3899], ["Tm", 0.8681, 0.8578, 0.7532], ["O", 0.6383, 0.3581, 0.2905], ["Tm", 0.4596, 0.0373, 0.5929], ["O", 0.7318, 0.4789, 0.8244], ["O", 0.7696, 0.7641, 0.2608], ["O", 0.4074, 0.8491, 0.6337], ["Tm", 0.7042, 0.4769, 0.7175], ["O", 0.7913, 0.4702, 0.629], ["Tm", 0.2182, 0.5474, 0.8028], ["O", 0.2488, 0.9882, 0.7566], ["O", 0.9024, 0.6832, 0.7203], ["Tm", 0.0039, 0.1187, 0.6184], ["O", 0.831, 0.9245, 0.6649], ["Tm", 0.1114, 0.2844, 0.7285], ["O", 0.4548, 0.2172, 0.5644], ["O", 0.0596, 0.522, 0.6002], ["Tm", 0.3003, 0.3378, 0.3642], ["O", 0.8447, 0.2552, 0.534], ["O", 0.2008, 0.1835, 0.6457], ["O", 0.5293, 0.0307, 0.502], ["Tm", 0.8048, 0.3306, 0.3103], ["O", 0.637, 0.8467, 0.568], ["O", 0.3122, 0.982, 0.4169], ["Tm", 0.1224, 0.4863, 0.3786], ["O", 0.8131, 0.1493, 0.3172], ["O", 0.1161, 0.2906, 0.5501], ["O", 0.4932, 0.7127, 0.695], ["O", 0.9276, 0.001, 0.5417], ["O", 0.7435, 0.8928, 0.8067], ["O", 0.0927, 0.8214, 0.3507], ["O", 0.6029, 0.5809, 0.752], ["Tm", 0.6389, 0.0141, 0.3682], ["Tm", 0.083, 0.749, 0.7759], ["Tm", 0.9925, 0.1419, 0.3156], ["O", 0.2109, 0.1327, 0.4936], ["O", 0.0151, 0.3555, 0.45], ["Tm", 0.4752, 0.6725, 0.3816], ["Tm", 0.971, 0.6694, 0.4079], ["Tm", 0.3642, 0.1933, 0.7034], ["Tm", 0.0136, 0.1739, 0.4759], ["O", 0.3505, 0.5004, 0.6065], ["O", 0.3115, 0.3168, 0.7568], ["O", 0.9083, 0.6239, 0.2737], ["Tm", 0.5322, 0.7628, 0.7848], ["Tm", 0.8034, 0.8105, 0.5914], ["O", 0.3328, 0.7601, 0.7903], ["O", 0.9119, 0.4625, 0.3785], ["O", 0.0564, 0.0582, 0.2444], ["Tm", 0.1582, 0.0667, 0.818], ["Tm", 0.6204, 0.9059, 0.658], ["O", 0.2105, 0.6508, 0.317], ["O", 0.2362, 0.5008, 0.7147], ["O", 0.5051, 0.5106, 0.345], ["O", 0.1922, 0.8544, 0.2503], ["O", 0.4739, 0.4422, 0.5144], ["O", 0.7256, 0.445, 0.4876], ["O", 0.1448, 0.3534, 0.3168], ["O", 0.2772, 0.9356, 0.5368], ["O", 0.8069, 0.3542, 0.7247], ["O", 0.0063, 0.8602, 0.8161], ["O", 0.4479, 0.2878, 0.413], ["Tm", 0.9868, 0.6505, 0.642], ["Tm", 0.709, 0.0374, 0.5265], ["Tm", 0.093, 0.9318, 0.5276], ["O", 0.7936, 0.0333, 0.4431], ["O", 0.051, 0.5818, 0.8228], ["O", 0.5097, 0.3819, 0.6571], ["Tm", 0.4326, 0.5066, 0.6921], ["Tm", 0.6314, 0.1683, 0.7443], ["O", 0.3471, 0.2265, 0.8645], ["Tm", 0.4834, 0.1958, 0.3374], ["Tm", 0.9883, 0.85, 0.2779], ["O", 0.2751, 0.1469, 0.3251], ["O", 0.4084, 0.5634, 0.8272], ["Tm", 0.5941, 0.4911, 0.4376], ["Tm", 0.6249, 0.4276, 0.5744], ["O", 0.0101, 0.0779, 0.7645], ["Tm", 0.7956, 0.8436, 0.4124], ["O", 0.1007, 0.1782, 0.3978], ["O", 0.2972, 0.4977, 0.4163], ["O", 0.5708, 0.9559, 0.7377], ["O", 0.0339, 0.3306, 0.7985], ["Tm", 0.3012, 0.8612, 0.3397], ["Tm", 0.6951, 0.567, 0.3006], ["Tm", 0.8528, 0.3162, 0.6237], ["O", 0.4619, 0.0896, 0.6789], ["O", 0.7726, 0.6373, 0.3842], ["O", 0.6459, 0.6173, 0.5914], ["Tm", 0.3272, 0.8213, 0.4785], ["O", 0.9838, 0.8, 0.5936], ["O", 0.0402, 0.106, 0.8825], ["O", 0.1634, 0.7189, 0.6928], ["O", 0.6599, 0.838, 0.3497], ["O", 0.9029, 0.2813, 0.8956], ["O", 0.3212, 0.6668, 0.5342], ["O", 0.6761, 0.1004, 0.6154], ["O", 0.5397, 0.2918, 0.761], ["Tm", 0.0827, 0.6249, 0.2492], ["Tm", 0.2701, 0.6325, 0.6397], ["Tm", 0.3083, 0.3039, 0.5688], ["O", 0.5981, 0.6878, 0.4536], ["O", 0.4313, 0.8292, 0.4002], ["O", 0.4891, 0.0212, 0.3123], ["H", 0.2552, 0.9166, 0.2231], ["H", 0.1537, 0.1063, 0.2512], ["H", 0.7312, 0.8096, 0.2829], ["H", 0.0577, 0.387, 0.2724], ["H", 0.7862, 0.5702, 0.8385], ["H", 0.0966, 0.1802, 0.907], ["H", 0.3869, 0.1996, 0.8942], ["H", 0.996, 0.3334, 0.9073]]}, "definitions": "The barrier for holes is the channel's valence edge less the insulator's, and that for electrons is the insulator's conduction edge less the channel's. By our own rule, the glass's valence edge passes over one filled level for every 20 anions, which in oxides usually puts it 0.2 to 0.7 eV under the highest, and with nitrogen can put it further. Its conduction edge passes over up to as many empty levels that are spread over fewer than ten atoms.", "run_times": ["r²SCAN and HSE06 on the channel in our DFT code, 2 runs (3 to 12 atoms): 24 to 45 s each on 16 vCPUs (AMD EPYC, Intel Xeon).", "melt, quench and vibrations of the glass with PET-MAD, 6 runs (100 atoms): 1,040 to 2,305 s each on 4 vCPUs (AMD EPYC, Intel Xeon).", "r²SCAN relaxation of the glass in our DFT code, 6 runs (100 atoms): 101 to 878 s each on 16 vCPUs (AMD EPYC, Intel Xeon).", "levels of the glass in our DFT code, once with HSE06 and twice with dielectric-dependent PBE0, 6 runs (100 atoms): 205 to 472 s each on 16 vCPUs (AMD EPYC, Intel Xeon).", "melt and quench of the film with PET-MAD, 16 runs (127 atoms): 1,389 to 2,762 s each on 4 vCPUs (AMD EPYC).", "relaxation of the sheet on the film with PET-MAD and D3, 16 runs (163 atoms): 374 to 580 s each on 4 vCPUs (AMD EPYC, Intel Xeon).", "r²SCAN+rVV10 relaxation of the stack in our DFT code, 16 runs (163 atoms): 100 to 180 s each on 16 vCPUs (AMD EPYC)."]}